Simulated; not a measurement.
{"material": "CuAu(101) on MoO₂(100) (tugarinovite structure)", "family": "metal films on metallic oxides", "design": {"metal": "CuAu(101)", "substrate": "MoO2(100)"}, "interface": "CuAu(101) on MoO₂(100) (tugarinovite structure)", "metal_structure": "L1₀", "model": "A clean film on a clean face, at 0 K. It is strained to a common cell with at least six of its atoms to a layer, and never to a smaller one or a multiple of that, even where the two lattices match, so it usually meets the face at many different sites. The work of adhesion is the work to part them, or twice the metal's surface energy if that is less. The contact angle follows from it by the Young–Dupré equation.", "method": "r²SCAN+rVV10 with PAW at 450 eV, in the DFT code. The learned potential PET-MAD searched for the face's reconstruction and the film's placing, and DFT relaxed the lowest that it found, with the ceramic's lower half held and the film's outer layers rigid. There is no dipole correction. Each material's crystal and surface energy, and an insulator's band edges, were calculated once beforehand, and aren't among this design's timed runs.", "check_against_measurements": {"summary": "No measurement of wetting was found for these crystals, so the values are unchecked. On insulating oxides and halides, the same method's changes were 0.73 J/m² off, against 0.84 for predicting none.", "properties": {}}, "known_limit": "The work to part is the strained film's, while the metal's surface energy is the unstrained one. The contact angle, the cap on the work of adhesion and any interface energy therefore mix the two, and may be biased where the strain changes the film's area by over 5%, as it does in this cell. The size of that bias wasn't calculated. There is no Hubbard U, and no spin unless the metal is a magnet, so the oxide's metal ions at the cut face may be poorly described.", "warnings": ["The film is perfectly ordered, and none of its elements is let gather at a face. Its contact angle is only formal."], "work_of_adhesion_J_per_m2": 1.22, "work_to_part_J_per_m2": 1.22, "work_to_part_before_sides_relax_J_per_m2": 1.6, "work_to_part_by_PET_MAD_J_per_m2": 0.68, "given_back_as_sides_relax_J_per_m2": {"film": 0.17, "ceramic": 0.21}, "contact_angle_degrees": 98, "metal_surface_energy_J_per_m2": 1.41, "ceramic_surface_energy_mean_of_both_faces_J_per_m2": 1.7, "first_layer_above_highest_ceramic_atom_angstrom": 1.79, "first_layer_to_nearest_ceramic_atom": {"Au–O": {"least_angstrom": 2.3, "mean_angstrom": 2.74, "film_atoms": 10, "film_atoms_near_the_least": 4, "near_means_within_angstrom": 0.35}, "Au–Mo": {"least_angstrom": 2.82, "mean_angstrom": 3.12, "film_atoms": 10, "film_atoms_near_the_least": 6, "near_means_within_angstrom": 0.35}, "Cu–O": {"least_angstrom": 1.97, "mean_angstrom": 2.34, "film_atoms": 10, "film_atoms_near_the_least": 7, "near_means_within_angstrom": 0.35}, "Cu–Mo": {"least_angstrom": 2.84, "mean_angstrom": 2.97, "film_atoms": 10, "film_atoms_near_the_least": 9, "near_means_within_angstrom": 0.35}}, "in_the_top_angstrom_of_a_cell_of_the_bare_face": "2 O and 2 Mo", "area_angstrom2": 136.8, "film_principal_strains": [0.0484, 0.0109], "angle_as_laid_between_film_shortest_in_plane_bond_and_face_shortest_repeat_degrees": 45.3, "k_mesh": [4, 2, 1], "crystals": ["MoO₂ is indexed in P21/c, with a = 5.522 Å, b = 4.864 Å, c = 5.625 Å, β = 120.2°, as DFT relaxed it. It started from the Materials Project's entry mp-559140, which PET-MAD relaxed first.", "CuAu is indexed in P4/mmm, with a = 2.845 Å, c = 3.533 Å, as DFT relaxed it. It started from the Crystallography Open Database's entry 9004223, which PET-MAD relaxed first."], "structure_relaxed_by_PET_MAD": {"cell_angstrom": [[4.864, 5.625, 0.0], [-14.591, 11.25, 0.0], [0.0, 0.0, 27.949]], "elements": ["O", "O", "O", "O", "O", "O", "O", "O", "O", "O", "Mo", "Mo", "Mo", "Mo", "Mo", "Mo", "Mo", "Mo", "Mo", "Mo", "O", "O", "O", "O", "O", "O", "O", "O", "O", "O", "O", "O", "O", "O", "O", "O", "O", "O", "O", "O", "Mo", "Mo", "Mo", "Mo", "Mo", "Mo", "Mo", "Mo", "Mo", "Mo", "O", "O", "O", "O", "O", "O", "O", "O", "O", "O", "O", "O", "O", "O", "O", "O", "O", "O", "O", "O", "Mo", "Mo", "Mo", "Mo", "Mo", "Mo", "Mo", "Mo", "Mo", "Mo", "O", "O", "O", "O", "O", "O", "O", "O", "O", "O", "O", "O", "O", "O", "O", "O", "O", "O", "O", "O", "Mo", "Mo", "Mo", "Mo", "Mo", "Mo", "Mo", "Mo", "Mo", "Mo", "O", "O", "O", "O", "O", "O", "O", "O", "O", "O", "Cu", "Cu", "Cu", "Cu", "Cu", "Cu", "Cu", "Cu", "Cu", "Cu", "Au", "Au", "Au", "Au", "Au", "Au", "Au", "Au", "Au", "Au", "Cu", "Cu", "Cu", "Cu", "Cu", "Cu", "Cu", "Cu", "Cu", "Cu", "Au", "Au", "Au", "Au", "Au", "Au", "Au", "Au", "Au", "Au", "Cu", "Cu", "Cu", "Cu", "Cu", "Cu", "Cu", "Cu", "Cu", "Cu", "Au", "Au", "Au", "Au", "Au", "Au", "Au", "Au", "Au", "Au", "Cu", "Cu", "Cu", "Cu", "Cu", "Cu", "Cu", "Cu", "Cu", "Cu", "Au", "Au", "Au", "Au", "Au", "Au", "Au", "Au", "Au", "Au"], "positions_angstrom": [[-8.379, 13.353, 5.5], [-3.515, 7.728, 5.5], [-8.379, 7.728, 5.5], [1.348, 2.103, 5.5], [1.348, 7.728, 5.5], [-13.508, 10.54, 5.5], [-3.781, 10.54, 5.5], [-8.644, 10.54, 5.5], [1.083, 4.915, 5.5], [-3.781, 4.915, 5.5], [-7.446, 14.974, 6.249], [-2.582, 9.349, 6.249], [-7.446, 9.349, 6.249], [2.281, 3.724, 6.249], [-2.582, 3.724, 6.249], [-9.577, 12.161, 6.249], [-4.713, 6.536, 6.249], [-4.713, 12.161, 6.249], [0.151, 0.911, 6.249], [0.151, 6.536, 6.249], [-5.938, 13.698, 6.699], [-1.074, 8.073, 6.699], [-5.938, 8.073, 6.699], [-10.801, 13.698, 6.699], [-1.074, 2.448, 6.699], [-11.085, 10.886, 6.699], [-6.222, 5.261, 6.699], [-6.222, 10.886, 6.699], [3.506, 5.261, 6.699], [-1.358, 5.261, 6.699], [-8.358, 14.536, 7.858], [-3.494, 8.911, 7.858], [-8.358, 8.911, 7.858], [1.37, 3.286, 7.858], [-3.494, 3.286, 7.858], [-8.666, 11.724, 7.859], [-3.802, 6.098, 7.859], [-3.802, 11.724, 7.859], [-13.53, 11.724, 7.859], [1.062, 6.098, 7.859], [-12.085, 10.482, 8.401], [-2.358, 10.482, 8.401], [-7.222, 10.482, 8.401], [2.506, 4.856, 8.401], [-2.358, 4.856, 8.401], [-9.802, 7.669, 8.402], [-0.074, 7.669, 8.402], [-4.938, 7.669, 8.402], [-9.802, 13.294, 8.402], [-0.074, 2.043, 8.402], [-10.68, 9.342, 9.159], [-0.953, 9.342, 9.159], [-5.816, 9.342, 9.159], [-10.68, 14.967, 9.159], [-0.953, 3.716, 9.159], [-6.343, 12.154, 9.159], [-1.479, 6.529, 9.159], [-6.343, 6.529, 9.159], [-11.207, 12.154, 9.159], [3.384, 6.529, 9.159], [-13.101, 10.519, 10.209], [-3.398, 10.52, 10.211], [-8.244, 10.528, 10.212], [1.501, 4.893, 10.214], [-3.385, 4.872, 10.217], [-8.78, 13.337, 10.194], [-3.93, 7.705, 10.214], [-8.78, 7.718, 10.206], [0.947, 2.075, 10.216], [0.946, 7.69, 10.218], [-7.346, 12.224, 10.994], [-2.495, 6.567, 10.991], [-7.352, 6.574, 10.994], [-12.197, 12.196, 11.013], [2.41, 6.585, 11.008], [-9.692, 15.024, 10.973], [-4.831, 9.397, 11.012], [-9.664, 9.415, 11.013], [0.056, 3.777, 10.982], [-4.833, 3.738, 11.01], [-10.75, 10.993, 11.569], [-5.939, 5.313, 11.537], [-5.937, 10.975, 11.573], [3.845, 5.368, 11.533], [-1.025, 5.361, 11.517], [-6.236, 13.787, 11.529], [-1.417, 8.156, 11.528], [-6.273, 8.169, 11.542], [-11.109, 13.772, 11.541], [-1.377, 2.554, 11.557], [-8.382, 11.83, 12.614], [-3.505, 6.116, 12.62], [-3.534, 11.81, 12.635], [-13.182, 11.748, 12.672], [1.426, 6.143, 12.67], [-8.667, 14.591, 12.567], [-3.828, 8.97, 12.661], [-8.644, 9.004, 12.651], [1.053, 3.341, 12.627], [-3.826, 3.307, 12.691], [-7.246, 13.433, 13.219], [-2.392, 7.711, 13.236], [-7.231, 7.713, 13.23], [-12.112, 13.386, 13.226], [-2.339, 2.114, 13.229], [-9.757, 10.578, 13.266], [-4.954, 4.903, 13.23], [-4.956, 10.561, 13.238], [-9.771, 16.157, 13.23], [-0.049, 4.95, 13.212], [-5.993, 12.154, 13.891], [-1.026, 6.544, 13.751], [-5.958, 6.478, 13.767], [-10.793, 12.151, 14.061], [-1.004, 0.867, 13.898], [-11.084, 9.347, 13.76], [-1.441, 9.31, 13.902], [-6.165, 9.258, 13.947], [-11.102, 14.953, 13.752], [-1.382, 3.76, 13.873], [-14.11, 21.158, 15.907], [-3.482, 13.578, 15.87], [-2.367, 9.195, 15.721], [-11.181, 21.217, 15.803], [-7.227, 17.554, 15.718], [-6.392, 12.662, 15.802], [-0.728, 14.477, 15.83], [-10.382, 17.333, 15.831], [-4.52, 18.28, 15.672], [-13.302, 16.471, 15.83], [-1.456, 11.781, 16.099], [-5.58, 15.258, 16.096], [-4.196, 11.065, 15.908], [1.366, 12.386, 15.81], [-8.971, 19.545, 15.773], [-8.44, 15.143, 15.788], [-3.011, 16.143, 15.768], [-12.565, 18.984, 15.958], [-11.192, 14.676, 16.091], [-15.25, 18.27, 16.083], [0.028, 11.796, 18.136], [-3.981, 15.716, 18.118], [-2.957, 11.262, 18.163], [-11.829, 23.628, 18.14], [-7.838, 19.703, 18.126], [-6.981, 15.204, 18.164], [-5.984, 10.668, 17.914], [-10.712, 19.117, 17.946], [-9.734, 14.634, 18.142], [-13.744, 18.546, 18.183], [-1.035, 9.249, 18.026], [-4.96, 13.12, 18.061], [0.908, 14.365, 17.948], [-12.656, 21.036, 18.067], [-8.786, 17.177, 17.936], [-7.876, 12.634, 17.953], [-1.99, 13.785, 18.074], [-11.729, 16.634, 18.058], [-5.881, 17.685, 17.999], [-9.803, 21.591, 18.043], [-14.092, 20.36, 20.233], [-3.392, 13.047, 20.233], [-2.419, 8.547, 20.233], [-11.174, 20.923, 20.233], [-7.283, 16.985, 20.233], [-6.31, 12.485, 20.233], [-0.474, 13.61, 20.233], [-10.201, 16.422, 20.233], [-4.365, 17.548, 20.233], [-8.256, 21.485, 20.233], [-1.446, 11.079, 20.233], [-5.337, 15.016, 20.233], [-4.365, 10.516, 20.233], [-13.119, 22.892, 20.233], [-9.228, 18.954, 20.233], [-8.256, 14.454, 20.233], [-2.419, 15.579, 20.233], [-12.147, 18.391, 20.233], [-6.31, 19.516, 20.233], [-15.065, 17.829, 20.233], [0.116, 10.88, 22.449], [-3.775, 14.818, 22.449], [-2.802, 10.318, 22.449], [-11.556, 22.693, 22.449], [-7.666, 18.756, 22.449], [-6.693, 14.255, 22.449], [-0.856, 15.38, 22.449], [-10.584, 18.193, 22.449], [-9.611, 13.693, 22.449], [-13.502, 17.63, 22.449], [-15.448, 19.599, 22.449], [-4.747, 12.287, 22.449], [1.089, 13.412, 22.449], [-12.529, 20.162, 22.449], [-8.638, 16.224, 22.449], [-2.802, 17.349, 22.449], [-1.829, 12.849, 22.449], [-11.557, 15.662, 22.449], [-5.72, 16.787, 22.449], [-9.611, 20.724, 22.449]]}, "structure_relaxed_by_DFT": {"cell_angstrom": [[4.864, 5.625, 0.0], [-14.591, 11.25, 0.0], [0.0, 0.0, 27.949]], "elements": ["O", "O", "O", "O", "O", "O", "O", "O", "O", "O", "Mo", "Mo", "Mo", "Mo", "Mo", "Mo", "Mo", "Mo", "Mo", "Mo", "O", "O", "O", "O", "O", "O", "O", "O", "O", "O", "O", "O", "O", "O", "O", "O", "O", "O", "O", "O", "Mo", "Mo", "Mo", "Mo", "Mo", "Mo", "Mo", "Mo", "Mo", "Mo", "O", "O", "O", "O", "O", "O", "O", "O", "O", "O", "O", "O", "O", "O", "O", "O", "O", "O", "O", "O", "Mo", "Mo", "Mo", "Mo", "Mo", "Mo", "Mo", "Mo", "Mo", "Mo", "O", "O", "O", "O", "O", "O", "O", "O", "O", "O", "O", "O", "O", "O", "O", "O", "O", "O", "O", "O", "Mo", "Mo", "Mo", "Mo", "Mo", "Mo", "Mo", "Mo", "Mo", "Mo", "O", "O", "O", "O", "O", "O", "O", "O", "O", "O", "Cu", "Cu", "Cu", "Cu", "Cu", "Cu", "Cu", "Cu", "Cu", "Cu", "Au", "Au", "Au", "Au", "Au", "Au", "Au", "Au", "Au", "Au", "Cu", "Cu", "Cu", "Cu", "Cu", "Cu", "Cu", "Cu", "Cu", "Cu", "Au", "Au", "Au", "Au", "Au", "Au", "Au", "Au", "Au", "Au", "Cu", "Cu", "Cu", "Cu", "Cu", "Cu", "Cu", "Cu", "Cu", "Cu", "Au", "Au", "Au", "Au", "Au", "Au", "Au", "Au", "Au", "Au", "Cu", "Cu", "Cu", "Cu", "Cu", "Cu", "Cu", "Cu", "Cu", "Cu", "Au", "Au", "Au", "Au", "Au", "Au", "Au", "Au", "Au", "Au"], "positions_angstrom": [[-8.379, 13.353, 5.5], [-3.515, 7.728, 5.5], [-8.379, 7.728, 5.5], [1.348, 2.103, 5.5], [1.348, 7.728, 5.5], [-13.508, 10.54, 5.5], [-3.781, 10.54, 5.5], [-8.644, 10.54, 5.5], [1.083, 4.915, 5.5], [-3.781, 4.915, 5.5], [-7.446, 14.974, 6.249], [-2.582, 9.349, 6.249], [-7.446, 9.349, 6.249], [2.281, 3.724, 6.249], [-2.582, 3.724, 6.249], [-9.577, 12.161, 6.249], [-4.713, 6.536, 6.249], [-4.713, 12.161, 6.249], [0.151, 0.911, 6.249], [0.151, 6.536, 6.249], [-5.938, 13.698, 6.699], [-1.074, 8.073, 6.699], [-5.938, 8.073, 6.699], [-10.801, 13.698, 6.699], [-1.074, 2.448, 6.699], [-11.085, 10.886, 6.699], [-6.222, 5.261, 6.699], [-6.222, 10.886, 6.699], [3.506, 5.261, 6.699], [-1.358, 5.261, 6.699], [-8.358, 14.536, 7.858], [-3.494, 8.911, 7.858], [-8.358, 8.911, 7.858], [1.37, 3.286, 7.858], [-3.494, 3.286, 7.858], [-8.666, 11.724, 7.859], [-3.802, 6.098, 7.859], [-3.802, 11.724, 7.859], [-13.53, 11.724, 7.859], [1.062, 6.098, 7.859], [-12.085, 10.482, 8.401], [-2.358, 10.482, 8.401], [-7.222, 10.482, 8.401], [2.506, 4.856, 8.401], [-2.358, 4.856, 8.401], [-9.802, 7.669, 8.402], [-0.074, 7.669, 8.402], [-4.938, 7.669, 8.402], [-9.802, 13.294, 8.402], [-0.074, 2.043, 8.402], [-10.68, 9.342, 9.159], [-0.953, 9.342, 9.159], [-5.816, 9.342, 9.159], [-10.68, 14.967, 9.159], [-0.953, 3.716, 9.159], [-6.343, 12.154, 9.159], [-1.479, 6.529, 9.159], [-6.343, 6.529, 9.159], [-11.207, 12.154, 9.159], [3.384, 6.529, 9.159], [-13.091, 10.51, 10.205], [-3.388, 10.512, 10.209], [-8.234, 10.52, 10.207], [1.507, 4.883, 10.211], [-3.374, 4.87, 10.212], [-8.778, 13.326, 10.194], [-3.933, 7.698, 10.211], [-8.786, 7.707, 10.204], [0.944, 2.064, 10.213], [0.942, 7.684, 10.218], [-7.346, 12.21, 10.984], [-2.492, 6.567, 10.973], [-7.355, 6.573, 10.979], [-12.202, 12.189, 10.997], [2.399, 6.572, 10.994], [-9.678, 15.012, 10.961], [-4.816, 9.39, 11.0], [-9.661, 9.401, 10.992], [0.056, 3.761, 10.97], [-4.817, 3.738, 10.994], [-10.753, 10.975, 11.548], [-5.931, 5.314, 11.515], [-5.931, 10.96, 11.554], [3.84, 5.348, 11.513], [-1.03, 5.348, 11.498], [-6.231, 13.777, 11.522], [-1.407, 8.151, 11.511], [-6.261, 8.156, 11.523], [-11.097, 13.761, 11.522], [-1.377, 2.534, 11.535], [-8.39, 11.818, 12.612], [-3.505, 6.123, 12.609], [-3.532, 11.796, 12.619], [-13.209, 11.75, 12.648], [1.406, 6.13, 12.651], [-8.646, 14.591, 12.57], [-3.796, 8.967, 12.643], [-8.633, 8.996, 12.63], [1.067, 3.325, 12.613], [-3.798, 3.305, 12.657], [-7.234, 13.375, 13.167], [-2.36, 7.679, 13.181], [-7.215, 7.686, 13.186], [-12.105, 13.347, 13.163], [-2.337, 2.073, 13.184], [-9.775, 10.529, 13.206], [-4.943, 4.882, 13.167], [-4.939, 10.528, 13.196], [-9.785, 16.118, 13.168], [-0.062, 4.897, 13.155], [-5.975, 12.15, 13.886], [-1.002, 6.543, 13.744], [-5.927, 6.486, 13.757], [-10.793, 12.148, 14.042], [-1.006, 0.863, 13.875], [-11.091, 9.342, 13.773], [-1.418, 9.315, 13.895], [-6.168, 9.255, 13.908], [-11.121, 14.954, 13.747], [-1.404, 3.758, 13.858], [-14.166, 21.12, 15.883], [-3.511, 13.57, 15.835], [-2.37, 9.16, 15.663], [-11.165, 21.178, 15.759], [-7.255, 17.507, 15.663], [-6.332, 12.614, 15.773], [-0.795, 14.512, 15.779], [-10.39, 17.355, 15.782], [-4.568, 18.268, 15.58], [-13.294, 16.462, 15.789], [-1.481, 11.803, 16.027], [-5.598, 15.26, 16.058], [-4.184, 11.042, 15.906], [1.348, 12.333, 15.792], [-8.973, 19.536, 15.771], [-8.44, 15.098, 15.8], [-3.022, 16.142, 15.744], [-12.568, 18.972, 15.956], [-11.205, 14.7, 16.035], [-15.262, 18.246, 16.014], [0.003, 11.833, 18.068], [-4.014, 15.785, 18.074], [-2.965, 11.351, 18.121], [-11.849, 23.716, 18.086], [-7.846, 19.793, 18.087], [-7.002, 15.294, 18.12], [-6.032, 10.721, 17.861], [-10.718, 19.165, 17.896], [-9.773, 14.714, 18.099], [-13.806, 18.629, 18.13], [-1.076, 9.307, 17.96], [-4.992, 13.158, 17.998], [0.881, 14.41, 17.85], [-12.657, 21.08, 17.983], [-8.794, 17.236, 17.86], [-7.91, 12.698, 17.843], [-1.998, 13.823, 17.999], [-11.745, 16.692, 17.973], [-5.895, 17.754, 17.916], [-9.827, 21.645, 17.974], [-14.099, 20.337, 20.14], [-3.399, 13.024, 20.14], [-2.426, 8.524, 20.14], [-11.181, 20.899, 20.14], [-7.29, 16.962, 20.14], [-6.317, 12.462, 20.14], [-0.481, 13.586, 20.14], [-10.208, 16.399, 20.14], [-4.372, 17.524, 20.14], [-8.263, 21.462, 20.14], [-1.454, 11.055, 20.14], [-5.345, 14.993, 20.14], [-4.372, 10.493, 20.14], [-13.127, 22.868, 20.14], [-9.236, 18.93, 20.14], [-8.263, 14.43, 20.14], [-2.426, 15.555, 20.14], [-12.154, 18.368, 20.14], [-6.318, 19.493, 20.14], [-15.072, 17.805, 20.14], [0.109, 10.857, 22.356], [-3.782, 14.794, 22.356], [-2.809, 10.294, 22.356], [-11.564, 22.67, 22.356], [-7.673, 18.732, 22.356], [-6.7, 14.232, 22.356], [-0.864, 15.357, 22.356], [-10.591, 18.17, 22.356], [-9.618, 13.67, 22.356], [-13.509, 17.607, 22.356], [-15.455, 19.576, 22.356], [-4.755, 12.263, 22.356], [1.082, 13.388, 22.356], [-12.537, 20.138, 22.356], [-8.646, 16.201, 22.356], [-2.809, 17.326, 22.356], [-1.836, 12.826, 22.356], [-11.564, 15.638, 22.356], [-5.727, 16.763, 22.356], [-9.618, 20.701, 22.356]]}, "run_times": ["search of a film's placings with PET-MAD (200 atoms): 244 s on 16 vCPUs (AMD EPYC).", "r²SCAN+rVV10 relaxation of a slab, 5 runs (80 to 200 atoms): 106 to 1,551 s each on 16 vCPUs (AMD EPYC, Intel Xeon)."]}